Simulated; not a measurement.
{"formula": "Mn3Si", "space_group": "I4/mmm", "property": "magnetic ground state among collinear orders", "method": {"name": "r²SCAN", "program": "dft", "known_error": "On metals of V to Ni other than oxides and halides in our tests, it told rightly whether a magnet has a net moment or is an antiferromagnet in 82 of 96, made strong magnets' net moments 14% too large on average, and gave moments to 13 of 22 that have no magnetic order. Its competing phases and elements may have used any of our builds. Put on one zero, their energies agreed within 0.13 meV per atom in nine of ten, but about one magnetic run in fifty ended in another state."}, "notes": ["The moments are spins alone, and a site's is that within a sphere whose radius is about 0.4 of its atom's shortest bond.", "A label such as Mn1 counts that element's sites, in the structure's order.", "Moments that are too large can reverse the polarisation's sign, as they do in iron.", "In our tests r²SCAN made most magnetic metals' net moments too large, a few by over half. A weak moment can be several times too large, and even a large one may not be real.", "r²SCAN's large moments on Mn made several metals' volumes over 5% too large in our tests."], "caution": "Some of these results are doubtful; see the notes after them.", "structure": {"cell": {"a": 3.692, "c": 7.059}, "sites": [["Mn", "2a", 0, 0, 0], ["Mn", "4d", 0, 0.5, 0.25], ["Si", "2b", 0, 0, 0.5]], "relaxed_in": "r²SCAN", "starting_structure": "a calculated one from the Alexandria database"}, "values": {"magnetic_order": "ferrimagnetic", "kind_of_order_is_decided_in_this_method": true, "net_moment_μB_per_formula_unit": 1.09, "magnetisation_T": 0.26, "site_moments_μB": {"Mn1": -3.33, "Mn2": 2.28, "Si": -0.08}, "spin_polarisation_at_fermi_level_percent": -77, "list_of_orders": [{"order": "the ground state's order (spins opposed in all of the Mn1–Mn2 pairs at 2.55 Å, none of the Mn2–Mn2 pairs at 2.61 Å and none at 3.53 Å)", "energy_meV_per_magnetic_atom": 0}, {"order": "spins opposed in half of the Mn1–Mn2 pairs at 2.55 Å, none of the Mn2–Mn2 pairs at 2.61 Å and all at 3.53 Å", "energy_meV_per_magnetic_atom": 104}, {"order": "spins opposed in half of the Mn1–Mn2 pairs at 2.55 Å, all of the Mn2–Mn2 pairs at 2.61 Å and none at 3.53 Å", "energy_meV_per_magnetic_atom": 131}]}, "ground_state": {"method": "r²SCAN", "program": "dft", "energy_above_hull_meV_per_atom": 0}, "notes_on_the_results": {"notes": ["By their coarse meshes of k-points, the list's energies can be several meV off.", "The polarisation is averaged over about 0.1 eV, and is negative since it favours the minority spin.", "The crystal's relaxation moved far from the starting structure.", "The crystal's relaxation began in space group Immm with 4 atoms in the primitive cell, and ended within 0.03 Å of the higher symmetry of space group I4/mmm.", "Spins are opposed in all of the Mn1–Mn2 pairs at 2.55 Å and in none of the Mn2–Mn2 pairs at 2.61 Å.", "This is the lowest state found from 19 collinear starts. The list's distances and energies, per Mn, are from rougher runs with fewer k-points, on the structure relaxed from parallel spins. Some spins of a parallel start turned over by themselves, so there is no relaxed parallel state to compare with. The list leaves out further states, from +180 up."]}}